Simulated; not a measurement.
{"formula": "Ca5GaBi6", "space_group": "C2/m", "property": "optical response and colour of a metal", "method": {"name": "r²SCAN+rVV10", "program": "dft", "known_error": "In our tests on 21 metals, its reflectance near 633 nm missed the measured one by 4 percentage points in the median, but by 19 to 28 in copper, TiN and AuAl₂, and in an earlier test by 38 in VN."}, "notes": ["The spectrum is that of independent particles, without local fields or spin–orbit coupling. The free electrons' damping isn't calculated, but taken as 0.1 eV. The transitions between bands are smeared by 0.1 eV, and their lifetimes, which would smooth peaks and dips, are left out.", "A reflectance is a flat surface's at normal incidence, and the colour is that of its mirror reflection in daylight. They and ε are means over polarisations. The film is free-standing and has that mean ε, and the sunlight is AM1.5G. The sphere is far smaller than the wavelength, and a value for a range is a mean over photon energy.", "The lowest plasmon is taken as the first energy at which ε₁ rises through zero with an ε₂ under 2, or under 5 if that zero is sharp. The strongest peak of energy loss can lie far higher. Over 8 eV ε₁ often grazes zero, so the plasmon can be many eV wide, and another zero could have counted. Its energy hasn't been tested against measurement.", "The remaining notes are on the crystal's structure and ground state.", "The crystal's structure is within 0.1 Å of space group Immm."], "values": {"unscreened_plasma_energy_of_free_electrons_eV": 4.95, "least_unscreened_plasma_energy_over_polarisations_eV": 1.93, "polarisation_of_plasmon_and_onset": "in the direction in which the crystal conducts best", "lowest_plasmon_eV": 11.73, "interband_onset_eV": null, "reflectance_percent": {"450 nm": 51, "550 nm": 64, "633 nm": 66, "650 nm": 66}, "permittivity_at_633_nm": {"ε1": -3.2, "ε2": 13}, "interband_ε2": {"0.5 eV": 65, "0.75 eV": 30, "1 eV": 22, "1.25 eV": 15, "1.5 eV": 12, "2 eV": 13, "3 eV": 9.4, "5 eV": 6.7}, "plasmonic_quality_−ε1/ε2_at_633_nm": 0.25, "colour_CIELAB": {"L*": 84, "a*": -1, "b*": 11, "C*": 11}, "sunlight_absorbed_by_an_opaque_piece_percent": 35, "daylight_through_a_10_nm_film_percent": 35, "width_of_hyperbolic_range_eV": 1.07, "absorption_of_a_small_sphere_in_water_um2_per_um3": {"400 to 700 nm": 24, "700 to 1350 nm": 2.8}, "mean_interband_ε2_from_800_to_2500_nm": 24}, "structure": {"cell": {"a": 16.363, "b": 8.961, "c": 5.044, "beta": 107.76}, "sites": [["Ca", "2a", 0, 0, 0], ["Ca", "4i", 0.1721, 0, 0.6717], ["Ca", "4i", 0.3556, 0, 0.3563], ["Ga", "2b", 0, 0.5, 0], ["Bi", "4h", 0, 0.2399, 0.5], ["Bi", "8j", 0.1685, 0.2472, 0.1674]], "relaxed_in": "r²SCAN+rVV10", "starting_structure": "a calculated one from the Alexandria database"}, "ground_state": {"method": "r²SCAN+rVV10", "program": "dft", "energy_above_hull_meV_per_atom": 105, "magnetic_order": "none"}, "notes_on_the_results": {"notes": ["The free electrons' plasma energy is 4.95 eV (6.0 nearly perpendicular to the bc plane, 5.8 at 8° from c and 1.9 along b). The plasmon is given for light polarised in the direction in which the crystal conducts best. With the transitions between bands, the lowest plasmon lies at 11.73 eV, where that polarisation's ε₁ rises through zero and ε₂, with the free electrons' part, is 0.69.", "For light polarised in the direction in which the crystal conducts best, the ε₂ of the transitions between bands is already over 1 at 0.3 eV, the lowest energy that is looked at, so no onset is given. A clear window, in which it stays under 1 just above the plasmon, is looked for only where the plasmon lies under 5 eV.", "At 633 nm, by axis, ε is −14 + 9.7i at 5° from c, −13 + 9.6i nearly perpendicular to the bc plane and 17 + 19i along b. Depending on the polarisation, the reflectance runs from 49 to 76%, a contrast of 27 points.", "The absorption of a small sphere of it in water has no strong, clear peak between 0.5 and 5 eV, but rises to 80 μm² per μm³ by 5 eV. The sphere's plasmon needs ε₁ near −3.5 and a small ε₂.", "From 0.82 eV to 1.89 eV the crystal is hyperbolic: ε₁ is negative for one polarisation and positive for another, and in both larger in size than ε₂. The loss matters least at 1.44 eV, where ε is −28 + 14i at 6° from a and 19 + 9.5i along b. Its lower end is set by the positive ε₁, and just beyond it ε is 8.8 + 8.9i along b. Its upper end is set by the positive ε₁, and just beyond it ε is 18 + 18i along b."]}, "run_times": {"this_property": ["r²SCAN+rVV10 single point with independent-particle optics (12 atoms, 192 k-points, 96-point k-mesh for the optics, 199 bands, k·p interpolation between the k-points): 70 s on 16 vCPUs (AMD EPYC)."]}}